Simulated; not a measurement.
{"formula": "Na2Hf(PO4)2", "space_group": "P-3", "property": "band gap", "method": {"name": "HSE06, without phonons or spin–orbit coupling, but for the values that name the coupling", "program": "dft"}, "notes": ["The change that spin–orbit coupling makes to the gap is from HSE06 made self-consistent with it.", "Coordinates of k are in the reciprocal axes of the conventional cell."], "structure": {"cell": {"a": 4.985, "c": 8.376}, "sites": [["Na", "2d", "1/3", "2/3", 0.3464], ["Hf", "1a", 0, 0, 0], ["P", "2d", "1/3", "2/3", 0.7888], ["O", "2d", "1/3", "2/3", 0.61], ["O", "6g", 0.059, 0.3608, 0.8537]], "relaxed_in": "r²SCAN", "starting_structure": "a calculated one, made by putting other elements into a structure from the Materials Project or the Crystallography Open Database and relaxing it with the learned potential PET-OMat"}, "values": {"band_gap_eV": 6.92, "gap_type": "direct", "valence_top_at": "Γ", "conduction_bottom_at": "Γ", "least_direct_gap_eV": 6.92, "band_gap_with_spin_orbit_eV": 6.9, "least_direct_gap_with_spin_orbit_eV": 6.9}, "ground_state": {"method": "r²SCAN", "program": "dft", "energy_above_hull_meV_per_atom": 12, "band_gap_eV": 5.83, "band_gap_with_spin_orbit_eV": 5.81, "magnetic_order": "none"}, "notes_on_the_results": {"notes": ["The valence bands are as high at a point near k = (0.16, −0.04, 0.13), to within 0.01 eV."], "on_the_method": {"known_error": "In our tests on 19 crystals other than halides to which it gave over 6 eV, HSE06 missed the measured gap, mostly an edge of absorption, by 0.65 eV on average, and was usually too narrow."}}, "run_times": {"this_property": ["HSE06 single point with band energies, 2 runs (13 atoms): 8 s (32 k-points, bands at 1 k-point) and 23 s (36 k-points, bands at 7 k-points) on 16 vCPUs (Intel Xeon).", "HSE06+SOC single point with band energies (13 atoms, 32 k-points, bands at 1 k-point): 49 s on 16 vCPUs (Intel Xeon).", "Together these used 21 vCPU-minutes."]}}